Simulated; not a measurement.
{"formula": "Na3YCr2S6", "space_group": "C2/m", "property": "effective masses", "method": {"name": "r²SCAN without spin–orbit coupling or phonons, as the bare bands' conductivity masses, averaged over each edge's carriers at 300 K", "program": "The DFT code and BoltzTraP2 26.3.1"}, "notes": ["A carrier's mass is the harmonic mean over directions.", "The distance to the next band is the least at one k-point, among the states within 0.1 eV of the edge.", "The moments are held in their order, which a real crystal may have lost at 300 K. Another order, even of nearly the same energy, can halve or double a heavy mass.", "Values are capped at 50 mₑ. A heavier mass is only rough, and the interpolation's noise can make it far too light.", "The remaining notes are on the crystal's structure and ground state.", "r²SCAN can choose the wrong magnetic order, or give one to a crystal that really has none."], "caution": "Some of these results are doubtful; see the notes after them.", "structure": {"cell": {"a": 6.397, "b": 11.087, "c": 6.923, "beta": 108.16}, "sites": [["Na", "2a", 0, 0, 0], ["Na", "4g", 0, 0.338, 0], ["Y", "2d", 0, 0.5, 0.5], ["Cr", "4h", 0, 0.1672, 0.5], ["S", "4i", 0.2095, 0, 0.711], ["S", "8j", 0.2484, 0.1809, 0.2898]], "relaxed_in": "r²SCAN", "starting_structure": "a calculated one from the Alexandria database"}, "values": {"electron_mass_mₑ": 6.2, "electron_masses_by_direction_mₑ": {"along a": 4.0, "along b": 4.4, "normal to the ab plane": "over 50"}, "electron_density_of_states_mass_mₑ": 8.8, "effective_density_of_conduction_states_at_300_K_per_cm3": 6.6e+20, "distance_to_the_next_conduction_band_of_its_spin_eV": 0.03, "hole_mass_mₑ": 8.6, "hole_masses_by_direction_mₑ": {"along a": 5.7, "along b": 6.0, "normal to the ab plane": "over 50"}, "hole_density_of_states_mass_mₑ": 11, "effective_density_of_valence_states_at_300_K_per_cm3": 8.9e+20, "distance_to_the_next_valence_band_of_its_spin_eV": 0.0}, "ground_state": {"method": "r²SCAN", "program": "dft", "energy_above_hull_meV_per_atom": 41, "magnetic_order": "antiferromagnetic"}, "notes_on_the_results": {"notes": ["Electrons: 4.02 mₑ along a, 4.37 along b and 210 normal to the ab plane, with a harmonic mean of 6.22. Their density-of-states mass, with all bands and valleys, is 8.85 mₑ. At the edge's own wavevector, the next band of its spin lies 0.24 eV higher. Among the states within 0.1 eV of the edge, that vertical distance falls to about 0.03 eV.", "Holes: 5.65 mₑ along a, 5.96 along b and 470 normal to the ab plane, with a harmonic mean of 8.65. Their density-of-states mass, with all bands and valleys, is 10.8 mₑ. At the edge's own wavevector, the next band of its spin lies 0.24 eV lower. Among the states within 0.1 eV of the edge, that vertical distance falls to zero.", "The magnetic cell is twice as large as the crystal's primitive cell. That folds the bands, so the next band can be the same one, brought from another wavevector.", "The remaining notes are on the crystal's structure and ground state.", "Without a U, the gap in r²SCAN of a compound with moments on an open d shell can be several times too narrow."], "on_the_method": {"known_error": "We have no test on magnets or on bands as narrow as its electrons' and holes', whose masses depend strongly on the functional, and whose real carriers often hop as small polarons."}}, "run_times": {"this_property": ["r²SCAN single point with band energies, 6 runs (24 atoms, 96 k-points, spin-polarised): from 22 s (bands at 2 k-points) to 2.5 min (bands at 320 k-points) on 16 vCPUs (Intel Xeon), summing to 8.8 min.", "BoltzTraP2, band interpolation and Boltzmann transport (24 atoms, 18 bands, 563 irreducible k-points): 7 s on 4 vCPUs (AMD EPYC).", "Together these used 2.4 vCPU-hours."]}}